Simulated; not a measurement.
{"subject": "Segregation of Si in place of W to the coincidence interface of tetragonal WSi2(110) with Si-terminated 3C-SiC(111)", "series": ["Guests in place of W at the coincidence interface of tetragonal WSi2(110) with Si-terminated 3C-SiC(111), in which the guest changes", "Si in place of W at the interfaces of WSi2 (C11b), in which the other material or the faces that meet changes"], "method": "Plane-wave PAW r²SCAN, at a cutoff of 390 eV, with no spin–orbit coupling, zero-point energy or entropy. The periodic cell has 144 sites and one guest for every 0.71 nm² of the interface, 9.0 Å from its images. Its size is fixed, and its second interface, whose atoms are held, is 13.6 Å away across the WSi2. The learned potential PET-MAD proposed forms at the interface from 39 starts. r²SCAN relaxed 7 of those forms, mostly the likeliest to be lowest. The perfect crystal, in a cell of 81 sites, was searched likewise. A guest beside a vacancy wasn't tried, and a large one may lie lower there. Nor was it tried on the sites of the SiC or inside that, where it may lie lower. Relaxations ran to 0.015 eV/Å, looser than the program's default, on 6 k-points with a Gaussian smearing of 0.25 eV. Each energy is a single point on 35 k-points, at a smearing of 0.15 eV, with a search for lower electronic states, extrapolated to no smearing. In those the program solves a few k-points and interpolates to the rest, which isn't its default, and the search's trials take a coarser mesh. The other cells' meshes are about as dense. The other methods are such single points on r²SCAN's lowest structures, scaled to their own volume of WSi2: PBEsol (390 eV, lengths × 0.9988) and RPBE (390 eV, lengths × 1.011). Neighbours are an element's atoms up to 1.25 times as far as its nearest. A Bader charge is left out where the program warned that the basins are ill-defined. A segregation energy is a form's energy less that of the guest's lowest form in the perfect crystal, so a negative one means that the interface binds it. The perfect crystal's lowest form was also relaxed in r²SCAN in a cell of 432 sites. That changes its lowest energy by -0.20 eV in r²SCAN, -0.11 eV in PBEsol and -0.11 eV in RPBE, and the segregation energies count from there. Whether the guest would dissolve or precipitate isn't tested.", "known_errors": "In our tests on 6 cases at interfaces, twice the area moved the lowest segregation energy by 0.04 eV on average (8% of the mean size, and at most 0.11 eV), and the change in the work of separation by 0.07 eV on average (8% of the mean size, and at most 0.18 eV). Harder searches on other potentials found a form over 0.05 eV lower, in the bulk or at the interface, in none of 20 random cases, and on the faces in 4 of 20. None of those tests had a compound wire or SiO2. In MoSi2 and WSi2 a defect's energy can converge slowly with the cell's size. So a weak binding's sign may differ at a lower coverage. ", "lab_check": "Too few measurements could be compared to pass or fail our segregation energies at interfaces. Against the only one, a loosely measured enthalpy at Al's interface with Al₂O₃, r²SCAN bound the guest too weakly, by 57% of the measured size.", "clean_interface": {"method": "r²SCAN", "surface_cells_of_wire_and_partner": [4, 9], "angle_between_their_shortest_lattice_vectors_deg": 0.2, "wire_strain_percent": 0, "partner_principal_strains_percent": [-1.7, -2.5], "wire_thickness_A": 13.6, "partner_thickness_A": 10.5, "wire_atoms_in_a_full_layer": 12, "wire_atoms_added_at_the_interface": 0, "wires_outer_layers": [{"atoms": 12, "spacing_from_the_partners_first_layer_A": 2.44}], "pairs_across_the_interface": {"Si-C": {"shortest_A": 3.12}, "Si-Si": {"shortest_A": 2.34, "within_2.66_A": {"pairs_per_nm2": 2.8, "mean_A": 2.35}}, "W-C": {"shortest_A": 3.35}, "W-Si": {"shortest_A": 2.52, "within_3.28_A": {"pairs_per_nm2": 9.9, "mean_A": 2.79}}}, "work_of_separation_J_m2": 3.45, "work_of_parting_one_layer_within_the_wire_J_m2": 3.96, "found_by": "learned potentials' searches over translations and the number of the wire's formula units, with the lowest forms relaxed in r²SCAN. The orientation and termination were chosen, and the interface was kept sharp."}, "in_the_perfect_crystal": [{"form": "in place of W", "r²SCAN": {"site_without_the_guest": {"neighbours": "10 Si at a mean 2.61 Å and 4 W at a mean 3.21 Å", "Voronoi_volume_A3": 13.4}, "guest_off_that_site_A": 0.41, "guest_to_neighbours_A": {"Si": [2.41, 2.41, 2.62, 2.62, 2.67, 2.67, 2.67, 2.68, 2.97, 2.98], "W": [2.92, 2.93, 3.56, 3.56]}, "guest_Voronoi_volume_A3": 13.8, "largest_move_of_the_host_A": 0.16, "guest_Bader_charge_e": 0.07}}], "at_the_interface": [{"form": "in place of W, 1.2 Å from the plane (the roomiest site)", "such_places_per_nm2": 2.82, "r²SCAN": {"site_without_the_guest": {"neighbours": "10 Si at a mean 2.65 Å, 2 W at a mean 3.21 Å and 3 C at a mean 3.72 Å", "Voronoi_volume_A3": 14.1}, "guest_off_that_site_A": 0.52, "guest_to_neighbours_A": {"Si": [2.44, 2.44, 2.62, 2.66, 2.67, 2.73, 2.83, 2.98], "W": [2.82, 3.07]}, "guest_Voronoi_volume_A3": 15.3, "largest_move_of_the_host_A": 0.41, "guest_Bader_charge_e": -0.22, "segregation_energy_eV": -3.04}}, {"form": "in place of W, 1.3 Å from the plane", "such_places_per_nm2": 1.41, "r²SCAN": {"site_without_the_guest": {"neighbours": "10 Si at a mean 2.65 Å, 2 W at a mean 3.21 Å and 3 C at a mean 3.72 Å", "Voronoi_volume_A3": 14.0}, "guest_to_neighbours_A": {"Si": [2.47, 2.47, 2.63, 2.66, 2.67, 2.67, 2.77, 2.79], "W": [2.96, 2.98]}, "guest_Voronoi_volume_A3": 14.9, "largest_move_of_the_host_A": 0.19, "guest_Bader_charge_e": -0.1, "segregation_energy_eV": -2.9}}, {"form": "in place of W, 1.4 Å from the plane (the tightest site)", "such_places_per_nm2": 1.41, "r²SCAN": {"site_without_the_guest": {"neighbours": "9 Si at a mean 2.57 Å and 2 W at a mean 3.11 Å", "Voronoi_volume_A3": 13.3}, "guest_to_neighbours_A": {"Si": [2.43, 2.47, 2.56, 2.57, 2.67, 2.68, 2.79, 2.8], "W": [3.05, 3.32]}, "guest_Voronoi_volume_A3": 14.8, "largest_move_of_the_host_A": 0.26, "guest_Bader_charge_e": -0.1, "segregation_energy_eV": -2.2}}, {"form": "in place of W, 2.8 Å from the plane", "such_places_per_nm2": 1.41, "r²SCAN": {"site_without_the_guest": {"neighbours": "10 Si at a mean 2.62 Å and 4 W at a mean 3.21 Å", "Voronoi_volume_A3": 13.6}, "guest_off_that_site_A": 0.68, "guest_to_neighbours_A": {"Si": [2.41, 2.43, 2.68, 2.7, 2.72, 2.72, 2.74, 2.74], "W": [2.69, 2.69]}, "guest_Voronoi_volume_A3": 14.2, "largest_move_of_the_host_A": 0.36, "segregation_energy_eV": -1.94}}, {"form": "in place of W, 3.5 Å from the plane", "such_places_per_nm2": 1.41, "r²SCAN": {"site_without_the_guest": {"neighbours": "10 Si at a mean 2.63 Å and 4 W at a mean 3.21 Å", "Voronoi_volume_A3": 13.6}, "guest_to_neighbours_A": {"Si": [2.5, 2.52, 2.62, 2.63, 2.68, 2.69, 2.69, 2.7, 2.85], "W": [2.96, 2.97, 3.42, 3.43]}, "guest_Voronoi_volume_A3": 14.4, "largest_move_of_the_host_A": 0.16, "segregation_energy_eV": -1.83}}, {"form": "in place of W, 3.5 Å from the plane", "such_places_per_nm2": 2.82, "r²SCAN": {"site_without_the_guest": {"neighbours": "10 Si at a mean 2.61 Å and 4 W at a mean 3.17 Å", "Voronoi_volume_A3": 13.3}, "guest_off_that_site_A": 0.47, "guest_to_neighbours_A": {"Si": [2.44, 2.45, 2.65, 2.65, 2.66, 2.66, 2.75, 2.76, 2.98, 2.98], "W": [2.72, 2.83]}, "guest_Voronoi_volume_A3": 13.9, "largest_move_of_the_host_A": 0.22, "guest_Bader_charge_e": -0.01, "segregation_energy_eV": -1.72}}], "lowest_form": {"segregation_energy_eV": {"r²SCAN": -3.04, "PBEsol": -2.63, "RPBE": -2.57}, "agreement": "The methods agree on the sign. In r²SCAN, PBEsol and RPBE the interface binds the guest. They span 0.47 eV, or 15% of the largest."}, "cohesion": {"method": "The cell is parted between its two materials by 13 Å of vacuum, with a dipole correction, and relaxed. The change in the work of separation is the guest's energy on the faces less that in its lowest form at the interface (Rice and Wang's measure), so a positive one strengthens it and a negative one embrittles it. This is ideal brittle parting, with no plasticity, and it matters only as far as the guest gathers there. r²SCAN relaxed 1 of the potential's forms on the faces. The two materials stay joined at the cell's second interface.", "lab_check": "This sort missed its lab check, of the sign of a guest's effect on adhesion. With the guest in the lowest form that counted on either face, r²SCAN (in some cases r²SCAN+rVV10) had the right sign in 12 of 13 cases where it lowers a measured adhesion, and in 6 of 11 where it raises one (3 of 11 before we found values on oxides' faces unsound, and stopped counting them). With the guest kept on the wire's face those were 9 of 13 and 9 of 11. Most of the measurements are loose, and a bare face can be far more reactive than a real one.", "doubts": ["Some of these results are doubtful; see the notes after them."], "with_the_guest_on_the_face_of_the_wire": {"form": "in place of W, 0.3 Å beneath the outermost plane of the face of WSi2", "r²SCAN": {"site_without_the_guest": {"neighbours": "8 Si at a mean 2.59 Å and 2 W at a mean 3.15 Å"}, "guest_to_neighbours_A": {"Si": [2.5, 2.5, 2.72, 2.72, 2.74, 2.74, 2.75, 2.75], "W": [3.01, 3.03]}, "largest_move_of_the_host_A": 0.15, "guest_Bader_charge_e": -0.18, "change_in_work_function_eV": 0.15, "segregation_energy_eV": -4.66}, "change_in_work_of_separation_eV_per_guest": {"r²SCAN": -1.62, "PBEsol": -1.75, "RPBE": -1.59}, "at_this_coverage": {"r²SCAN": {"J_m2": -0.37, "percent_of_the_clean_work": -10.6}}, "agreement": "The methods agree on the sign. In r²SCAN, PBEsol and RPBE it lowers the work of this parting, which may not be the easiest. They span 0.16 eV, or 9% of the largest."}, "with_the_guest_on_the_face_of_the_other_material": "No form there counted, so there's no value, though that parting may be the easier one.", "notes_on_the_results": {"doubts": ["In r²SCAN, PBEsol and RPBE, on the faces, the cell without the guest is magnetic, and the guest can change its moments."]}}, "structure": {"about": "The lowest form at the interface, relaxed in r²SCAN, in Å, from the guest outwards. The interface is normal to z.", "cell": [[9.029, 0.0, 0.0], [4.459, 7.851, 0.0], [-0.456, -0.265, 24.148]], "atoms": "Si 0.00 0.00 0.00; Si 1.08 0.86 -2.01; Si -1.22 -0.48 -2.06; Si -0.01 -2.56 0.52; Si 2.32 -1.26 0.30; Si 2.18 1.40 0.63; Si -2.42 -1.21 0.32; W 1.05 -1.76 -1.93; Si -2.35 1.47 0.54; Si -0.11 2.93 0.52; W -1.19 2.12 -1.87; Si 1.47 0.61 2.83; Si -1.63 0.61 2.81; C -0.08 -0.30 3.36; Si -0.06 -2.09 2.86; Si -1.18 -3.10 -1.91; Si 3.31 -0.46 -1.98; Si -3.45 0.85 -1.94; Si 1.05 3.45 -1.88; W -0.07 0.24 -4.21; Si -0.11 3.07 2.88; W -3.43 -1.77 -1.98; W 2.20 -3.76 0.29; W 3.29 2.14 -1.97; W -2.27 -3.78 0.29; W 4.44 0.16 0.16; C 1.41 2.30 3.55; C 2.92 -0.39 3.41; C -1.62 2.29 3.56; Si 2.87 -2.15 2.80; C -3.08 -0.38 3.41; Si -3.04 -2.15 2.80; C 1.41 -2.96 3.54; Si -0.05 -2.39 -4.22; C -1.55 -2.96 3.52; Si 2.18 -1.08 -4.23; Si -2.34 -1.09 -4.25; Si 2.19 1.55 -4.24; Si -2.34 1.55 -4.21; Si -0.10 2.85 -4.19; Si 2.86 3.19 2.77; Si -4.56 -2.45 0.25; Si 4.42 0.48 2.69; Si 4.43 2.75 0.24; Si -0.09 -0.36 5.33; C 4.42 2.26 3.34; Si 1.40 2.24 5.39; W 2.21 -3.70 -4.18; W -2.31 -3.69 -4.21; Si -1.62 2.23 5.40; Si 2.92 -0.40 5.30; W 4.44 0.23 -4.21; Si -3.09 -0.39 5.32; C -0.11 1.35 6.02; C 1.42 -1.25 5.97; C -1.58 -1.25 5.98; Si 1.43 -3.00 5.39; Si -1.57 -3.00 5.38; C -4.59 -2.99 3.40; Si -1.20 -0.37 -6.51; Si 1.04 0.93 -6.50; Si -4.56 -2.39 -4.22; Si 4.41 2.84 -4.20; C 2.92 1.34 5.95; Si -5.69 -3.09 -1.95; W 1.06 -1.68 -6.46; Si 5.56 3.46 -1.92; C -3.12 1.34 5.99; W -1.23 2.24 -6.44; C -0.07 -3.90 5.99; Si -1.19 -3.00 -6.48; Si 4.41 2.23 5.29; Si 3.31 -0.37 -6.50; Si 5.97 3.19 2.78; Si -3.49 0.93 -6.49; Si 1.04 3.56 -6.49; W -3.46 -1.68 -6.47; W 3.29 2.24 -6.46; C -4.60 -1.27 5.94; Si -4.59 -3.01 5.34; C -3.09 -3.87 5.99; Si -0.12 1.31 7.91; Si 1.42 -1.30 7.85; Si -1.58 -1.30 7.87; Si 2.91 1.30 7.84; Si -3.12 1.31 7.89; C 1.40 0.44 8.49; W -0.09 0.33 -8.71; C -1.61 0.42 8.56; C -0.07 -2.18 8.49; Si -0.07 -3.93 7.87; C -0.11 3.05 8.56; Si -0.06 -2.28 -8.82; Si -2.35 -1.01 -8.77; Si 2.16 -0.99 -8.82; Si -5.71 -3.00 -6.49; Si -2.36 1.64 -8.70; Si -4.60 -1.31 7.84; Si -0.10 2.95 -8.70; Si 2.18 1.63 -8.79; C 2.92 -2.19 8.49; Si 5.54 3.56 -6.49; C -3.10 -2.18 8.45; Si -3.09 -3.92 7.87; C -6.08 -3.88 6.02; C 2.88 3.04 8.45; C 4.41 0.43 8.49; W 2.19 -3.59 -8.70; W -2.32 -3.60 -8.69; W 4.42 0.33 -8.72; Si -4.58 -2.27 -8.79; Si 4.38 2.95 -8.77; Si 1.41 0.40 10.37; Si -0.06 -2.22 10.38; Si -1.62 0.38 10.50; Si -6.09 -3.93 7.91; C 5.88 3.05 8.56; Si -0.12 3.00 10.49; Si -3.10 -2.24 10.32; Si 2.94 -2.23 10.37; Si -1.25 -0.28 -10.96; Si 2.88 2.99 10.32; C -0.06 -0.50 11.12; W 1.05 -1.58 -10.99; Si 0.99 1.04 -11.06; W -1.23 2.35 -10.85; Si 4.40 0.38 10.37; C 2.89 -0.50 10.93; C 1.44 2.13 11.07; C -1.63 2.12 11.07; C -1.58 -3.10 10.87; C -3.16 -0.55 11.06; Si -3.48 1.04 -10.96; Si 1.03 3.67 -10.92; C 1.44 -3.07 11.12; W -3.46 -1.59 -11.02; W 3.26 2.36 -11.02; Si 3.31 -0.26 -11.34; Si -1.18 -2.87 -11.41; C 4.32 2.11 11.06; C -4.57 -3.06 11.07; Si 5.89 2.99 10.50; Si 5.50 3.63 -10.96; Si -5.74 -2.92 -11.06"}, "run_times": ["relaxations with the learned potential PET-MAD, which propose the guest's sites, 3 runs (81 to 144 atoms): 67 to 328 s each on 16 vCPUs (AMD EPYC, Intel Xeon).", "r²SCAN relaxation, 16 runs (81 to 144 atoms): 47 to 652 s each on 8 vCPUs (AMD EPYC, Intel Xeon).", "r²SCAN single point, with a search for lower electronic states, in the DFT code, 4 runs (81 atoms): 194 to 425 s each on 8 vCPUs (AMD EPYC).", "PBEsol stresses of the perfect crystal, for its lattice, in the DFT code (3 atoms): 22 s on 16 vCPUs (AMD EPYC).", "PBEsol single point, with a search for lower electronic states, in the DFT code, 4 runs (81 atoms): 87 to 172 s each on 8 vCPUs (AMD EPYC).", "RPBE stresses of the perfect crystal, for its lattice, in the DFT code (3 atoms): 25 s on 16 vCPUs (AMD EPYC).", "RPBE single point, with a search for lower electronic states, in the DFT code, 4 runs (81 atoms): 73 to 161 s each on 8 vCPUs (AMD EPYC).", "r²SCAN single point, with a search for lower electronic states, in the DFT code (144 atoms): 329 s on 16 vCPUs (Intel Xeon).", "r²SCAN single point, with a search for lower electronic states, in the DFT code, 8 runs (144 atoms): 23 to 66 s each on one H200.", "PBEsol single point, with a search for lower electronic states, in the DFT code, 4 runs (144 atoms): 15 to 45 s each on one H200.", "RPBE single point, with a search for lower electronic states, in the DFT code, 4 runs (144 atoms): 16 to 47 s each on one H200.", "r²SCAN relaxation (432 atoms): 18 s on one H100.", "r²SCAN single point, with a search for lower electronic states, in the DFT code, 2 runs (432 atoms): 51 to 82 s each on one H100.", "PBEsol single point, with a search for lower electronic states, in the DFT code, 2 runs (432 atoms): 27 to 29 s each on one H100.", "RPBE single point, with a search for lower electronic states, in the DFT code, 2 runs (432 atoms): 22 to 31 s each on one H100."]}